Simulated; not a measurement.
{"formula": "Pd2Zn", "space_group": "Pnma", "property": "phonon-limited electrical resistivity", "method": {"name": "Harmonic phonons and their coupling to the electrons by linear response in r²SCAN, without spin–orbit coupling, and then the Boltzmann equation, whose result our own script scales to the converged plasma energy", "program": "dft", "known_error": "In our tests it gave 0.35 to 1.6 times the measured resistivities of 37 compounds, and typically 0.85 times."}, "notes": ["The mesh of phonons stands for a supercell 11 Å wide. The electrons' smearing of 0.4 eV, with which the phonons were calculated, can hide a weak charge-density wave. For the sums over the Fermi surface, the phonons and their coupling were interpolated onto a much denser mesh.", "The resistivity that is given without an axis is the inverse of the conductivity's mean over directions, the mean free path is a mean too, and the plasma energy a root mean square.", "In our tests on 20 superconductors, λ in r²SCAN was typically 1.5 times the value inferred from experiment."], "caution": "The crystal's structure or ground state is in some doubt; see the notes after the results.", "structure": {"cell": {"a": 5.349, "b": 4.151, "c": 7.742}, "sites": [["Pd", "4c", 0.0403, 0.25, 0.2233], ["Pd", "4c", 0.1717, 0.25, 0.5692], ["Zn", "4c", 0.1849, 0.25, 0.9006]], "relaxed_in": "r²SCAN", "starting_structure": "a calculated one from the Materials Project"}, "values": {"resistivity_300K_microohm_cm": 6.0, "resistivity_by_axis_300K_microohm_cm": {"a": 5.4, "b": 8.3, "c": 5.0}, "resistivity_rise_300K_percent_per_K": 0.35, "resistivity_77K_microohm_cm": 1.1, "resistivity_of_8nm_wire_along_best_of_three_axes_300K_microohm_cm": 12, "current_weighted_mean_free_path_300K_nm": 32, "drude_lifetime_300K_fs": 38, "electronic_thermal_conductivity_by_wiedemann_franz_300K_W_per_m_K": 120, "plasma_energy_eV": 4.6, "plasma_energy_by_axis_eV": {"a": 5.0, "b": 3.9, "c": 5.0}, "root_mean_square_fermi_speed_1e6_m_per_s": 0.72, "states_of_both_spins_at_fermi_level_per_eV_per_atom": 0.23, "electron_phonon_coupling_lambda": 0.12, "transport_electron_phonon_coupling": 0.12, "phonon_energy_below_which_half_of_the_transport_coupling_lies_meV": 13, "phonon_energy_below_which_half_of_the_resistivity_at_77K_lies_meV": 12}, "ground_state": {"method": "r²SCAN", "program": "dft", "energy_above_hull_meV_per_atom": 0, "magnetic_order": "none"}, "notes_on_the_results": {"notes": ["In μΩ cm, the resistivity is 1207 times the transport coupling, λ_tr, over the square of the plasma energy in eV, times 0.97 for how fully 300 K excites the phonons, and times 0.94 for the rest: the current favours the states that scatter least, and the bands change within kT of the Fermi level. The rise with temperature and the value at 77 K are by Ziman's formula, which at 77 K lay 10 to 80% above the full Boltzmann equation in our tests.", "The wire is a square one along a, the best of three directions at right angles, whose walls scatter every electron diffusely. Wires in other directions may differ: in our two tests on cubic metals, they gave up to 7% more in NiAl, and about twice as much in ReO₃.", "The mean free path isn't scaled to the converged plasma energy, and its convergence with the mesh for the Fermi surface wasn't checked. With an eighth of the points on the mesh for the Fermi surface, the resistivity comes out 4% higher, and changes by up to 4% along single directions, and the wire's differs by 2%. The full mesh's density of states is within 3% of the converged one. The phonons' own mesh wasn't refined. At q = (0, 0, 0.5), q = (0, 0.5, 0.5), q = (0.5, 0, 0.5) and q = (0.5, 0.5, 0.5) in the reciprocal axes of the cell that is given, where a distortion would double the primitive cell, the phonons are merely interpolated, so an instability there could be missed.", "The remaining notes are on the crystal's structure and ground state.", "Learned potentials relaxed some other structures of this formula and put them higher, and DFT didn't calculate them, so one may still be lower."]}, "run_times": {"this_property": ["r²SCAN single point, 2 runs (12 atoms): 7 s (48 k-points) and 32 s (504 k-points) on 4 vCPUs (Intel Xeon).", "r²SCAN relaxation (12 atoms, 224 k-points, 4 steps): 12 s on 16 vCPUs (Intel Xeon).", "r²SCAN DFPT electron–phonon coupling with its ground state, Boltzmann resistivity and Eliashberg equations (12 atoms, 216 k-points, 8-point q-mesh, 4,096-point fine k- and q-mesh): 78 min on 60 vCPUs (Intel Xeon).", "Together these used 79 vCPU-hours."]}}